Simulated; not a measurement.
{"fragment": "SiI2", "formula": "SiI2", "face": "NiSi₂(111)", "about": "Part of a network of reactions for the thermal atomic layer deposition of NiSi2 on itself. The slab was cut from the crystal at rev-vdW-DF2's lattice (a = 5.437 Å), and is 10.9 Å thick, with its lowest 50% of atoms held and Si outermost. In rev-vdW-DF2 it had the lowest surface energy of 18 endings of 9 low-index faces that aren't polar, each in its smallest cell, at chemical potentials midway between those of the film's equilibria with its two neighbouring solids. In rev-vdW-DF2's tests of this slab with Cl, CO and an adatom, a finer k-mesh than the energies' moved an energy of adsorption by up to 0.02 eV (2.5%), a wider cell (where the site was the same) by 0.009 eV (1.1%), and more held layers by 0.01 eV (1.2%), where the percentages are of those energies' mean size.", "method": "Plane-wave PAW DFT. rev-vdW-DF2 made the structures and vibrations, from starts that learned potentials proposed, and r²SCAN+rVV10, optB88-vdW and RPBE are single points on those structures. optB88-vdW is close kin to rev-vdW-DF2, so their agreement shows little, and RPBE has no dispersion, so it binds large fragments too weakly. A star marks what is adsorbed. Each fragment is alone in its cell on a clean face, where a film that grows is crowded and rough. Energies are electronic, with no zero-point energy unless they say so. The slab is Ni36Si72, with its lowest 54 atoms held, in a cell of 1.15 nm² by 27.5 Å, with a dipole correction. Its k-mesh is 2×2 shifted for structures and 3×3 shifted for energies, which are extrapolated from a Gaussian smearing of 0.2 eV. Each energy had a search for lower electronic states. rev-vdW-DF2's also tested for a magnet, and the other methods have spin only where it found one. Free molecules and solids were relaxed in rev-vdW-DF2 too, in cells and meshes of their own, and each method has one cutoff for them and the slab. Atoms count as bonded within 1.22 times the sum of their covalent radii plus 0.1 Å, and hollows of different stacking aren't told apart. Wavenumbers are with the slab held still, so by the reduced mass the stretch of a bond to one of its atoms is too low, by up to about half where that atom is much the lighter.", "search": "The learned potential PET-MAD relaxed 112 starts, which were made by docking it at random sites. It then tried 64 changes to the lowest. Another learned potential relaxed 144 more starts. DFT relaxed 2 of the proposed structures.", "known_errors": ["Against 9 binding energies of H, O and small molecules on Ru, Rh and Ir, derived from measurements, the mean absolute error was 0.33 eV (29% of the mean size) in rev-vdW-DF2, 0.49 (43%) in r²SCAN+rVV10, 0.33 (29%) in optB88-vdW and 0.29 (25%) in RPBE. In rev-vdW-DF2, all of them were too strong. RPBE's error is mostly that of NH₃ and two alkanes, which it binds too weakly or not at all. In rev-vdW-DF2, 7 differences between them of over 0.2 eV (0.61 on average) were 25% off, and 100% had the right sign. So rev-vdW-DF2 missed our pass mark (0.2 eV and 25%, with differences under 50% off and 85% right in sign). Trends between faces are barely tested. No measured case had a halogen, a precursor or a large ligand, or was on Mo or a compound.", "A random 75 early fragments were searched again, about three times as hard and from another seed. In rev-vdW-DF2 that found a state over 0.1 eV lower (3% of a mean formation energy) in 6 of them, by at most 0.8 eV. The larger ones among them had had about 50 to 65 starts on PET-MAD, where later ones have 112."], "first_starts_that_became_something_else_on_PET-MAD": {"SiI* + I*": 26, "2 I* + Si*": 2}, "run_times": ["a search for a fragment's poses with the learned potential PET-MAD (111 atoms): 672 s on 16 vCPUs (Intel Xeon).", "relaxations with a learned potential, and not DFT (111 atoms): 15 s on one shared H100.", "rev-vdW-DF2 relaxation of a slab, 3 runs (108 to 111 atoms): 33 to 151 s each on 16 vCPUs (AMD EPYC).", "rev-vdW-DF2 single point on a slab, with a search for lower electronic states, 2 runs (108 atoms): 26 to 305 s each on 16 vCPUs (AMD EPYC).", "r²SCAN+rVV10 single point on a slab, with a search for lower electronic states (108 atoms): 128 s on 16 vCPUs (AMD EPYC).", "optB88-vdW single point on a slab, with a search for lower electronic states (108 atoms): 47 s on 16 vCPUs (AMD EPYC).", "RPBE single point on a slab, with a search for lower electronic states (108 atoms): 45 s on 16 vCPUs (AMD EPYC)."]}